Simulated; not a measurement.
{"material": "amorphous Si₈₃N₁₇ at 2.247 g/cm³", "family": "covalent amorphous films", "design": {"base": "Si", "second": "N", "second_percent": 17, "third": null, "third_percent": 0, "fourth": null, "fourth_percent": 0, "packing": 91}, "nominal_atomic_percent": {"N": 17.0, "Si": 83.0}, "method": "One cell of this glass, which learned potentials quenched from the melt and DFT then relaxed. One cell's values scatter about the glass's. Springs hindered gas molecules from forming while it was hot, and where there is Si they also hinder any O from bonding to C or H. The density is an input. So fast a quench leaves far more dangling bonds than a real film has, and the composition may really crystallise or unmix. VASP then calculated the cells in r²SCAN+rVV10 at one k-point, without spin. A cell counts as relaxed if no force is over 0.15 eV/Å. A learned potential proposes how the ions follow a strain or a field, and directions in which it slides are pinned. That can leave one cell's modulus a fifth too high. The moduli are Voigt's averages, an upper bound. Neighbours are counted within 0.4 Å of the sum of their covalent radii but not across four-membered rings, and their means are over the atoms other than hydrogen. The mean bond length averages each kind of bond's median, and leaves out bonds to hydrogen. The formation energy is from the elements' crystals and molecules, whose runs had their own cutoff and k-meshes, with no correction. The electrons' responses are plain r²SCAN's. The spectrum is of independent electrons on a finer mesh, with the empty bands raised by HSE06's shift. The index is at 633 nm, from ε∞ in a finite field, with that spectrum's dispersion. A defect's absorption can pull a cell's index below √ε∞.", "check_against_measurements": {"summary": "Against measurements on deposited films, at their measured densities, this method's mean error, and its root-mean-square error in a change, were: Young's modulus 15% high and 31% (9 cases, and 4 with no value); index 31% high and 76% (10 cases, and 7 with no value); dielectric constant κ 4% low and 23% (13 cases, and 1 with no value). Over amorphous materials of all sorts, they were 1% high and 2% for 50 bond lengths, and 1% high and 13% for 53 coordination numbers. The index did no better than predicting no change. No formation energy or thermal conductivity was compared.", "properties": {"Young's modulus": {"bar": "missed, with an error in a change of 31%, against a bar of 22% and 143% for predicting no change", "least_change_taken_as_resolved": "37%"}, "dielectric constant κ": {"bar": "missed, with an error in a change of 23%, against a bar of 15% and 40% for predicting no change", "least_change_taken_as_resolved": "27%"}, "mean bond length": {"bar": "missed, with an error in a change of 2.7% among films, against a bar of 2% and 22% for predicting no change", "least_change_taken_as_resolved": "4%"}, "mean coordination number": {"bar": "missed, with an error in a change of 13% (15% among films), against a bar of 10% and 69% for predicting no change", "least_change_taken_as_resolved": "17%"}}, "failed": {"refractive index": "an error in a change of 76%, against a bar of 3.5% and 18% for predicting no change"}}, "atoms_in_the_cell": {"N": 16, "Si": 81}, "density_g_per_cm3": 2.247, "youngs_modulus_gpa": 110.67, "mean_coordination": 3.711, "mean_bond_length_angstrom": 2.24, "formation_energy_ev_per_atom": -0.008, "pressure_gpa": -5.242, "bulk_modulus_gpa": 60.609, "shear_modulus_gpa": 46.28, "hse06_gap_between_levels_at_gamma_ev": 0.373, "failures": ["It gave no response to a field. Its gap in r²SCAN is under 0.25 eV, which is too narrow for a finite field."], "structure_from_the_learned_potential": {"cubic_cell_side_angstrom": 12.269, "positions_angstrom": {"N": [[6.665, 6.866, 1.505], [2.828, 6.396, 10.937], [5.594, 6.371, 11.141], [4.412, 7.043, 8.63], [2.103, 5.527, 8.163], [8.359, 6.525, 11.353], [4.105, 5.993, 1.347], [3.003, 1.537, 3.693], [4.337, 9.782, 8.331], [2.244, 10.868, 9.644], [5.622, 4.342, 9.312], [4.19, 3.927, 11.623], [4.057, 1.408, 0.894], [4.289, 8.37, 5.908], [1.898, 9.899, 6.935], [1.849, 8.165, 8.934]], "Si": [[5.082, 7.186, 2.223], [5.658, 6.099, 9.387], [4.382, 3.319, 9.955], [4.443, 3.102, 0.888], [0.4, 6.464, 3.335], [4.979, 8.357, 7.553], [0.882, 10.667, 10.716], [9.763, 5.576, 5.97], [9.596, 2.538, 4.713], [1.846, 0.67, 7.151], [2.62, 9.055, 5.571], [11.063, 2.823, 8.772], [0.527, 0.686, 11.007], [10.396, 4.486, 1.96], [7.971, 6.815, 4.773], [2.204, 6.9, 4.76], [11.103, 4.476, 4.263], [2.798, 6.763, 9.195], [5.336, 12.027, 5.884], [0.688, 1.555, 0.927], [1.455, 6.994, 11.915], [8.22, 9.771, 1.421], [10.177, 0.292, 3.806], [11.481, 7.13, 6.653], [3.188, 4.593, 2.145], [0.845, 3.809, 5.417], [6.642, 2.962, 1.981], [9.574, 11.009, 9.971], [11.756, 6.665, 10.576], [11.6, 10.079, 1.294], [1.277, 5.833, 6.594], [2.8, 0.899, 2.002], [1.408, 9.433, 0.366], [2.774, 3.873, 8.156], [1.162, 5.421, 1.375], [12.053, 3.748, 0.491], [6.112, 2.0, 6.12], [9.866, 9.738, 12.008], [9.855, 7.415, 11.71], [11.118, 0.257, 1.633], [7.196, 3.207, 4.363], [11.773, 10.944, 4.909], [4.357, 3.594, 6.235], [2.625, 9.678, 8.505], [7.716, 2.127, 7.908], [10.065, 6.777, 1.66], [2.947, 3.26, 4.277], [8.611, 3.498, 0.809], [4.561, 6.977, 4.723], [7.254, 0.788, 1.161], [2.863, 10.684, 1.921], [7.353, 8.547, 7.747], [6.167, 5.367, 5.663], [2.403, 0.334, 9.465], [9.523, 3.262, 6.974], [6.508, 10.542, 4.243], [11.043, 4.406, 10.604], [5.378, 11.247, 8.324], [8.093, 9.046, 5.524], [5.143, 0.282, 0.042], [7.41, 6.159, 7.833], [10.483, 0.978, 10.307], [3.07, 0.291, 5.014], [6.843, 7.162, 12.026], [1.889, 10.71, 4.07], [8.087, 11.621, 2.883], [11.556, 10.191, 8.985], [8.66, 4.777, 11.034], [5.057, 9.657, 1.993], [7.283, 10.235, 9.539], [0.044, 7.999, 8.743], [0.507, 11.033, 7.03], [9.424, 1.319, 0.196], [6.504, 9.567, 12.079], [4.657, 0.829, 9.968], [0.835, 2.683, 7.49], [7.349, 4.087, 9.073], [10.568, 8.887, 5.116], [8.027, 7.489, 2.42], [11.263, 8.301, 2.933], [4.171, 5.701, 11.86]]}}, "structure_relaxed_by_dft": {"cubic_cell_side_angstrom": 12.269, "positions_angstrom": {"N": [[6.658, 6.828, 1.503], [2.83, 6.38, 10.926], [5.592, 6.353, 11.137], [4.43, 7.02, 8.617], [2.099, 5.531, 8.129], [8.355, 6.54, 11.334], [4.105, 5.951, 1.35], [3.01, 1.523, 3.692], [4.333, 9.779, 8.329], [2.248, 10.862, 9.649], [5.639, 4.318, 9.297], [4.207, 3.906, 11.618], [4.065, 1.378, 0.896], [4.267, 8.357, 5.912], [1.896, 9.888, 6.942], [1.852, 8.152, 8.932]], "Si": [[5.085, 7.123, 2.232], [5.685, 6.085, 9.377], [4.387, 3.31, 9.947], [4.443, 3.086, 0.892], [0.389, 6.489, 3.311], [4.979, 8.351, 7.55], [0.863, 10.681, 10.704], [9.765, 5.613, 6.001], [9.576, 2.603, 4.703], [1.839, 0.665, 7.158], [2.607, 9.053, 5.569], [11.059, 2.835, 8.764], [0.522, 0.707, 10.99], [10.38, 4.469, 1.972], [7.987, 6.855, 4.757], [2.185, 6.899, 4.752], [11.192, 4.629, 4.258], [2.8, 6.747, 9.176], [5.32, 12.046, 5.89], [0.695, 1.56, 0.922], [1.459, 6.998, 11.904], [8.211, 9.763, 1.456], [10.198, 0.302, 3.821], [11.48, 7.145, 6.659], [3.165, 4.574, 2.154], [0.847, 3.782, 5.405], [6.643, 2.966, 1.976], [9.581, 10.998, 9.988], [11.753, 6.673, 10.576], [11.597, 10.071, 1.297], [1.259, 5.828, 6.566], [2.782, 0.899, 1.997], [1.393, 9.435, 0.335], [2.777, 3.874, 8.121], [1.151, 5.42, 1.355], [12.046, 3.747, 0.491], [6.102, 2.022, 6.11], [9.841, 9.745, 12.037], [9.86, 7.427, 11.717], [11.127, 0.258, 1.637], [7.156, 3.275, 4.369], [11.794, 10.959, 4.905], [4.368, 3.639, 6.206], [2.619, 9.67, 8.512], [7.729, 2.073, 7.887], [10.06, 6.767, 1.66], [2.954, 3.249, 4.27], [8.603, 3.513, 0.818], [4.537, 6.965, 4.739], [7.29, 0.786, 1.185], [2.81, 10.69, 1.905], [7.34, 8.51, 7.777], [6.22, 5.421, 5.662], [2.42, 0.325, 9.457], [9.502, 3.312, 6.977], [6.503, 10.557, 4.285], [11.044, 4.413, 10.607], [5.354, 11.259, 8.323], [8.111, 9.065, 5.554], [5.211, 0.305, 0.045], [7.453, 6.115, 7.794], [10.477, 0.993, 10.308], [3.066, 0.3, 5.045], [6.837, 7.136, 12.025], [1.892, 10.724, 4.087], [8.098, 11.616, 2.921], [11.557, 10.175, 8.993], [8.672, 4.778, 11.048], [5.009, 9.632, 2.008], [7.276, 10.24, 9.541], [0.044, 7.989, 8.735], [0.509, 11.027, 7.044], [9.431, 1.319, 0.201], [6.508, 9.558, 12.076], [4.666, 0.832, 9.98], [0.819, 2.667, 7.475], [7.367, 4.038, 9.097], [10.583, 8.912, 5.131], [8.027, 7.475, 2.414], [11.222, 8.32, 2.937], [4.168, 5.673, 11.852]]}}, "run_times": ["melt and quenches on learned NEPs in LAMMPS, and an anneal on PET-MAD-S 1.6, 6 runs (97 to 104 atoms): 2,215 to 2,576 s each on 4 vCPUs (Intel Xeon).", "r²SCAN+rVV10 relaxation in VASP, 6 runs (97 to 104 atoms): 298 to 719 s each on 16 vCPUs (AMD EPYC, Intel Xeon).", "r²SCAN response to a field in VASP, with no result, 3 runs: 81 to 131 s each on 16 vCPUs (AMD EPYC).", "r²SCAN+rVV10 elastic constants in VASP, 6 runs (97 to 104 atoms): 711 to 1,669 s each on 16 vCPUs (AMD EPYC, Intel Xeon).", "HSE06 levels in VASP, 4 runs (97 to 104 atoms): 104 to 162 s each on 16 vCPUs (AMD EPYC).", "r²SCAN optical spectrum in VASP, 4 runs (97 to 104 atoms): 440 to 1,133 s each on 16 vCPUs (AMD EPYC).", "r²SCAN response to a field in VASP (97 atoms): 3,668 s on 16 vCPUs (AMD EPYC).", "r²SCAN response to a field in VASP (again, by damped steps, as the Born charges had missed their sum rule) (97 atoms): 12,339 s on 16 vCPUs (AMD EPYC).", "r²SCAN+rVV10 force constants in VASP (97 atoms): 664 s on 16 vCPUs (AMD EPYC)."]}